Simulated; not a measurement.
{"formula": "CeAc4N5", "space_group": "I4", "property": "band gap", "method": {"name": "HSE06, without phonons or spin–orbit coupling", "program": "dft", "known_error": "We have no test on such magnets, and in our tests on 44 magnetic insulators of 3d metals HSE06 missed the measured gap by 0.7 eV on average."}, "notes": ["Whether the gap is direct is judged in the zone of the magnetic cell, which is twice as large as the crystal's primitive cell and folds its bands.", "HSE06 with spin–orbit coupling isn't set up here for magnets.", "Spin–orbit coupling, which is left out, splits a partly filled f shell, and may change this gap markedly.", "The remaining notes are on the crystal's structure and ground state.", "r²SCAN leaves the 4f electron of trivalent Ce at the Fermi level, which can make an insulator a metal. A partly filled 4f shell has several states in r²SCAN, and a calculation can end in one that is up to 0.1 eV per atom above the lowest.", "r²SCAN can give a metal moments that are too large, or that the real one lacks, and can choose the wrong order."], "caution": "The crystal's structure or ground state is in some doubt; see the notes after the results.", "values": {"band_gap_eV": 0.33, "gap_type": "indirect", "least_direct_gap_eV": 0.39, "band_gap_with_spin_orbit_eV": null, "sizes_of_the_largest_moments_within_atomic_spheres_μB": {"Ce": 0.88}}, "structure": {"cell": {"a": 8.446, "c": 5.719}, "sites": [["Ce", "2a", 0, 0, 0], ["Ac", "8c", 0.1034, 0.2983, 0.507], ["N", "2a", 0, 0, 0.5993], ["N", "8c", 0.0935, 0.2876, 0.0545]], "relaxed_in": "r²SCAN", "starting_structure": "a calculated one from the Alexandria database"}, "ground_state": {"method": "r²SCAN", "program": "dft", "energy_above_hull_meV_per_atom": 10, "band_gap_eV": 0.0, "band_gap_with_spin_orbit_eV": 0.0, "magnetic_order": "antiferromagnetic", "kind_of_order_is_decided_in_this_method": false}, "notes_on_the_results": {"notes": ["The remaining notes are on the crystal's structure and ground state.", "The magnetic order is undecided, since the lowest states are too close to rank with confidence."]}, "run_times": {"this_property": ["HSE06 single point with band energies, 4 runs (20 atoms, 12 k-points, spin-polarised): from 18 min (bands at 4 k-points) to 40 min (bands at 9 k-points) on 32 vCPUs (Intel Xeon), summing to 2.0 h.", "PBEsol+U single point, 2 runs (20 atoms, 9 k-points, spin-polarised): 35 to 49 s each on 4 vCPUs (Intel Xeon).", "PBEsol+U search for the lowest filling of the orbitals (20 atoms, 9 k-points, spin-polarised, light settings): 1.8 min on 4 vCPUs (Intel Xeon).", "Together these used 63 vCPU-hours."]}}